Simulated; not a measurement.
{"material": "amorphous Si₅₂H₃₈O₁₀ at 1.826 g/cm³", "family": "covalent amorphous films", "design": {"base": "Si", "second": "H", "second_percent": 38, "third": "O", "third_percent": 10, "fourth": null, "fourth_percent": 0, "packing": 85}, "nominal_atomic_percent": {"H": 38.0, "O": 10.0, "Si": 52.0}, "method": "Learned potentials (NEPs) cooled 6 melts of about 137 atoms (starting temperature 2400 to 2900 K) at 5.3 to 25 K/ps, at the design's density. Of several coolings of each, the amorphous one of lowest energy was annealed by the learned potential PET-MAD. The amorphous ones were 6 from NEP89. r²SCAN+rVV10 then relaxed each glass's atoms at 0 K. Springs hindered gas molecules from forming while it was hot, and O from bonding to C or H. The density is an input. So fast a quench leaves far more dangling bonds than a real film has, and the composition may really crystallise or unmix. VASP then calculated the cells in r²SCAN+rVV10 at one k-point, without spin. A cell counts as relaxed if no force is over 0.15 eV/Å. A learned potential proposes how the ions follow a strain or a field, and directions in which it slides are pinned. That can leave one cell's modulus a fifth too high. The moduli are Voigt's averages, an upper bound. Neighbours are counted within 0.4 Å of the sum of their covalent radii but not across four-membered rings, and their means are over the atoms other than hydrogen. The mean bond length averages each kind of bond's median, and leaves out bonds to hydrogen. The formation energy is from the elements' crystals and molecules, whose runs had their own cutoff and k-meshes, with no correction. The electrons' responses are plain r²SCAN's. The spectrum is of independent electrons on a finer mesh, with the empty bands raised by HSE06's shift. The index is at 633 nm, from ε∞ in a finite field, with that spectrum's dispersion. A defect's absorption can pull a cell's index below √ε∞.", "check_against_measurements": {"summary": "Against measurements on deposited films, at their measured densities, this method's mean error, and its root-mean-square error in a change, were: Young's modulus 15% high and 31% (9 cases, and 4 with no value); index 31% high and 76% (10 cases, and 7 with no value); dielectric constant κ 4% low and 23% (13 cases, and 1 with no value). Over amorphous materials of all sorts, they were 1% high and 2% for 50 bond lengths, and 1% high and 13% for 53 coordination numbers. The index did no better than predicting no change. No formation energy or thermal conductivity was compared.", "properties": {"Young's modulus": {"bar": "missed, with an error in a change of 31%, against a bar of 22% and 143% for predicting no change", "least_change_taken_as_resolved": "37%"}, "dielectric constant κ": {"bar": "missed, with an error in a change of 23%, against a bar of 15% and 40% for predicting no change", "least_change_taken_as_resolved": "27%"}, "mean bond length": {"bar": "missed, with an error in a change of 2.7% among films, against a bar of 2% and 22% for predicting no change", "least_change_taken_as_resolved": "4%"}, "mean coordination number": {"bar": "missed, with an error in a change of 13% (15% among films), against a bar of 10% and 69% for predicting no change", "least_change_taken_as_resolved": "17%"}}, "failed": {"refractive index": "an error in a change of 76%, against a bar of 3.5% and 18% for predicting no change"}}, "density_g_per_cm3": {"mean": 1.826, "standard_error": 0.0, "cells": 6}, "youngs_modulus_gpa": {"mean": 46.149, "standard_error": 0.992, "cells": 6}, "refractive_index": {"mean": 2.692, "standard_error": 0.038, "cells": 3}, "static_dielectric_constant": {"mean": 7.415, "standard_error": 0.028, "cells": 3}, "mean_coordination": {"mean": 3.672, "standard_error": 0.008, "cells": 6}, "mean_bond_length_angstrom": {"mean": 2.197, "standard_error": 0.004, "cells": 6}, "formation_energy_ev_per_atom": {"mean": -0.299, "standard_error": 0.011, "cells": 6}, "pressure_gpa": {"mean": 0.899, "standard_error": 0.126, "cells": 6}, "reuss_lower_bound_on_youngs_modulus_gpa": 40.671, "neighbours": {"H": {"Si": {"number": 1.016, "median_distance_angstrom": 1.488}}, "O": {"Si": {"number": 2.012, "median_distance_angstrom": 1.632}}, "Si": {"H": {"number": 0.742, "median_distance_angstrom": 1.488}, "O": {"number": 0.386, "median_distance_angstrom": 1.632}, "Si": {"number": 2.862, "median_distance_angstrom": 2.349}}}, "notes_on_the_results": {"remarks": ["Cell 3 gave no response to a field. Its ε∞ was very uneven or far too large, as a level in the gap can make it, and is left out.", "HSE06's highest filled and lowest empty levels at Γ, which may be a defect's, lie 1.99, 1.53, 0.83, 1.22 eV apart in the cells. It puts the six levels on each side of the gap 0.47 eV further apart, on average, than r²SCAN does.", "The cells' own indices are 2.713, 2.745, 2.620.", "These cells' mean spectrum absorbs at the index's wavelength (α is about 20,000 cm⁻¹), so that figure is the real part."]}, "run_times": ["melt and quenches on learned NEPs in LAMMPS, and an anneal on PET-MAD-S 1.6, 6 runs (136 to 138 atoms): 6,811 to 7,817 s each on 4 vCPUs (AMD EPYC).", "r²SCAN+rVV10 relaxation in VASP, 6 runs (136 to 138 atoms): 667 to 2,344 s each on 16 vCPUs (AMD EPYC, Intel Xeon).", "r²SCAN response to a field in VASP, 4 runs (136 to 138 atoms): 1,560 to 3,112 s each on 16 vCPUs (AMD EPYC).", "r²SCAN+rVV10 force constants in VASP, 4 runs (136 to 138 atoms): 840 to 1,580 s each on 16 vCPUs (AMD EPYC, Intel Xeon).", "r²SCAN+rVV10 elastic constants in VASP, 6 runs (136 to 138 atoms): 1,095 to 2,507 s each on 16 vCPUs (AMD EPYC, Intel Xeon).", "HSE06 levels in VASP, 4 runs (136 to 138 atoms): 105 to 169 s each on 16 vCPUs (AMD EPYC, Intel Xeon).", "r²SCAN optical spectrum in VASP, 4 runs (136 to 138 atoms): 496 to 952 s each on 16 vCPUs (AMD EPYC, Intel Xeon)."]}